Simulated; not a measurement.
{"formula": "MgZnO2", "space_group": "Pmc2_1", "property": "point defect", "of": {"defect": "Al on Mg's site"}, "method": {"name": "DD-RSH-CAM supercell at one k-point, with the atoms relaxed from where r²SCAN left them after a search in PBEsol, and corrected for its size, with r²SCAN's changes of energy in a larger supercell of 160 atoms", "program": "VASP 6.6.1, with our DFT code for the band gap and the permittivities, and pydefect 0.10.1 for the correction", "known_error": "Seventeen donors' levels were 0.19 eV from measured ones on average, but the six deeper than 0.1 eV were 0.4 off and the worst 1.7; those tests had no larger supercell and no relaxation in the hybrid."}, "notes": ["Charges from +1 to −1 were calculated, in a supercell of 64 atoms whose images lie 10.0 Å apart. There, at one mean-value k-point, away from Γ, VASP relaxed ten defect structures with PBEsol, and then, with r²SCAN, the best at each charge that the defect held. A relaxation stops, often at its first step in the second functional, once it is predicted to gain under 4 meV more in the first or 8 meV in the second, and that gain is counted. One that runs out of steps may have up to 50 meV left. The size correction (after Kumagai and Oba) uses a static permittivity of 6.5 to 7.7 by axis.", "A DX centre isn't ruled out, since the search has missed that deep state of charge −1 in other such donors. Only the nearest neighbours are listed, so longer bonds may be left out.", "The remaining notes are on the crystal's structure and ground state.", "The gap in r²SCAN is typically 20 to 30% too narrow, by our tests."], "caution": "Some of these results are doubtful; see the notes after them.", "structure": {"cell": {"a": 3.265, "b": 5.614, "c": 5.153}, "sites": [["Mg", "2a", 0, 0.1706, 0], ["Zn", "2b", 0.5, 0.3329, 0.5002], ["O", "2a", 0, 0.1638, 0.6163], ["O", "2b", 0.5, 0.3324, 0.1146]], "relaxed_in": "r²SCAN", "starting_structure": "an ordered model of a disordered alloy, made by putting other elements into a structure from the Materials Project or the Crystallography Open Database and relaxing it with the learned potential PET-OMat"}, "values": {"host_band_gap_eV": 5.74, "stable_charges": [1, 0], "transition_levels": [{"charges": "+1/0", "above_valence_band_eV": 5.66, "below_conduction_band_eV": 0.08, "kind": "shallow donor"}]}, "ground_state": {"method": "r²SCAN", "program": "our DFT code", "energy_above_hull_meV_per_atom": 51, "magnetic_order": "none"}, "notes_on_the_results": {"notes": ["VASP then relaxed the perfect cell and two of the defect's structures in DD-RSH-CAM, on the same lattice. The perfect cell's atoms moved by up to 0.01 Å, which gained 0.01 eV, and the defect's structures were given the same moves beforehand. The valence-band top is the perfect cell's highest level, moved by r²SCAN's step from its k-point to the true top. The gap of 5.74 eV is DD-RSH-CAM's by our DFT code on r²SCAN's structure, plus the 0.01 eV by which relaxing widened it at the cell's k-point. DD-RSH-CAM's share of exact exchange falls from 100% at short range to 30% at long range, which is the inverse of the crystal's electronic permittivity, and is half way between at 0.3 Å.", "With r²SCAN, VASP also relaxed the states that are stable or nearly so in a larger supercell, of 160 atoms whose images lie 13.1 Å apart, and corrected them likewise. That changed their energies by −0.01 eV at +1. DD-RSH-CAM wasn't run in that cell, and its energies at those charges are given the same changes.", "As the Fermi level rises through the gap, the defect's charge goes from +1 to 0. (+1/0) is shallow: no deeper state of its electron was found, and a hydrogen-like model with a calculated band mass of 0.3 free-electron masses binds it by roughly 0.084 eV. No negative state was found to be stable in the gap.", "Counting from the valence-band top, the study from r²SCAN's energies, in HSE06's gap of 3.9 eV, has (+1/0) shallow, about 0.084 eV from the conduction-band bottom by a hydrogen-like model.", "At a charge of +1, it has 4 O at 1.78 Å, where Mg had 4 O at 1.96 Å.", "In DD-RSH-CAM some of the charge is in a band at a charge of 0, so that state is left out.", "The defect's own relaxation in DD-RSH-CAM gained 0.01 eV at +1.", "These further numbers aren't settled. A state at a charge of 0 isn't counted, since some of the charge is in a band. If it is counted, then by DD-RSH-CAM's own states, at +1 and 0, (+1/0) lies 0.09 eV below the conduction-band bottom. The energy of so spread an electron depends on the cell. At its one k-point, the perfect crystal's lowest empty level lies 0.87 eV above the conduction-band bottom, and the electron gains up to 0.58 eV by exchange with itself.", "A shallow level's depth isn't the hybrid's own, since the model takes its mass and permittivity from the study in r²SCAN. In our tests on nine oxides of Zn, Cd or main-group metals, DD-RSH-CAM's gap was always wider than the measured one, by 0.7 eV on average. So this gap may be too wide, and levels may lie nearer one edge or both than is given.", "Another form of this crystal is 1 meV per atom lower, so this one may be unstable to a distortion that this supercell can't hold."]}, "run_times": {"this_property": ["Our DFT code, r²SCAN DFPT permittivity and Born charges with their ground state (8 atoms, 160 k-points, further k-points of its own for the field's response): 12 s on 16 vCPUs (AMD EPYC).", "Our DFT code, RPA@r²SCAN dielectric matrix at one q-point with its ground state (8 atoms, 4 k-points, 848 empty bands, 150 eV screening cutoff): 17 s on 4 vCPUs (AMD EPYC).", "Our DFT code, DD-RSH-CAM single point (8 atoms, 108 k-points): 22 s on 16 vCPUs (AMD EPYC).", "Our DFT code, DD-RSH-CAM's screened stand-in single point with band energies (8 atoms, 108 k-points, bands at 4 k-points): 39 s on 16 vCPUs (AMD EPYC).", "Our DFT code, r²SCAN single point (8 atoms, 90 k-points): 12 s on 4 vCPUs (Intel Xeon).", "Our DFT code, HSE06 single point with band energies (8 atoms, 108 k-points, bands at 4 k-points): 38 s on 16 vCPUs (AMD EPYC).", "Our DFT code, r²SCAN single point with band energies (8 atoms, 250 k-points, bands at 4 k-points): 14 s on 4 vCPUs (Intel Xeon).", "Our DFT code, r²SCAN DFPT Γ-point phonons, permittivity and Born charges with their ground state (8 atoms, 160 k-points, further k-points of its own for the field's response): 16 s on 16 vCPUs (AMD EPYC).", "pydefect, finite-size charge corrections, 11 runs: 2 to 4 s each on 4 vCPUs (AMD EPYC), summing to 32 s.", "Its runs, timed or not, include those on the perfect crystal, and the semilocal search for the defect's structures."]}}